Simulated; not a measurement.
{"formula": "YMnNi4", "space_group": "F-43m", "property": "magnetocrystalline anisotropy and orbital moments", "method": {"name": "r²SCAN with spin–orbit coupling, by second variation with a local stand-in for r²SCAN's exchange–correlation kernel in the spins' response", "program": "dft", "known_error": "We haven't tested its orbital moments against measurements."}, "notes": ["Orbital moments are means over a site's atoms, within atomic spheres, in second variation, and positive where parallel to the atom's spin.", "The finest k-mesh has 512 points, with 57 empty bands and a smearing of 0.1 eV.", "The remaining notes are on the crystal's structure and ground state.", "A real form can lie above another if it is made at high pressure or temperature. DFT can also misrank two forms, as r²SCAN puts rutile above anatase, and hcp Co above bcc.", "r²SCAN can give a metal moments that are too large, or that the real one lacks, and can choose the wrong order."], "caution": "The crystal's structure or ground state is in some doubt; see the notes after the results.", "values": {"anisotropy_constant_MJ_per_m3": null, "spin_magnetisation_T": 0.79, "orbital_moments_μB": {"spins along a": {"Mn": 0.005, "Ni": 0.03}}}, "structure": {"cell": {"a": 6.887}, "sites": [["Y", "4a", 0, 0, 0], ["Mn", "4c", 0.25, 0.25, 0.25], ["Ni", "16e", 0.6238, 0.6238, 0.6238]], "relaxed_in": "r²SCAN", "starting_structure": "a calculated one from the Materials Project"}, "ground_state": {"method": "r²SCAN", "program": "dft", "energy_above_hull_meV_per_atom": 15, "magnetic_order": "ferromagnetic"}, "notes_on_the_results": {"notes": ["Spin–orbit coupling is added to the collinear state by second variation. In r²SCAN the spin moments within atomic spheres are Y −0.07, Mn 4.14, Ni 0.44 μB.", "The crystal and its order are cubic, so to second order in the coupling no direction is favoured. The fourth-order constant that is left isn't calculated. In a metal it is usually some hundredths of a MJ/m³, but can be much more where an atom has a large orbital moment.", "The remaining notes are on the crystal's structure and ground state.", "Another structure of this formula, one built by analogy with a form of LaNi₄Pt, in space group Cmmm, lies 9 meV per atom below the crystal."]}, "run_times": {"this_property": ["r²SCAN single point with force-theorem magnetic anisotropy (6 atoms, 8×8×8 k-mesh, spin-polarised): 82 s on 4 vCPUs (Intel Xeon)."]}}